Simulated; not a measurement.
{"material": "amorphous Si₅₆Zr₂₃B₂₁ oxide", "nominal_atomic_percent": {"B": 7.25, "O": 65.46, "Si": 19.34, "Zr": 7.94}, "how_its_cells_were_made": "The learned potential PET-MAD-S 1.6 cooled 6 melts of about 100 atoms (starting temperature 4000 to 4500 K) at 110 to 120 K/ps, with its pressure corrected to DFT's, to 45% of their starting temperature, and then to 300 K in a few ps. VASP, in r²SCAN+rVV10 without spin, then relaxed each glass's atoms and volume at 0 K. Springs kept the hot anions from pairing. So fast a quench leaves more disorder than a real glass has, and the composition may really crystallise or unmix.", "cell": "Number 1 of 6. One cell's values scatter about the glass's.", "atoms_in_the_cell": {"B": 8, "O": 68, "Si": 20, "Zr": 8}, "structure": {"method": "A learned potential's quench, last relaxed in r²SCAN+rVV10 by our DFT code.", "cubic_cell_side_angstrom": 11.305, "positions_angstrom": {"B": [[3.09, 7.84, 5.81], [0.73, 8.84, 10.4], [6.43, 3.95, 4.41], [8.76, 7.47, 3.46], [9.87, 1.7, 1.5], [5.51, 10.77, 2.67], [3.46, 0.4, 5.43], [9.9, 5.37, 6.63]], "O": [[4.31, 0.04, 2.38], [5.85, 4.93, 3.66], [4.25, 11.11, 10.77], [11.01, 5.35, 5.86], [2.82, 8.34, 7.16], [9.64, 1.84, 0.14], [8.92, 0.98, 2.15], [4.2, 2.67, 0.73], [2.06, 4.68, 9.91], [9.04, 7.43, 0.03], [5.64, 6.0, 7.63], [4.18, 3.75, 7.08], [7.41, 7.17, 3.54], [3.57, 6.76, 9.11], [7.88, 11.09, 8.0], [10.8, 8.15, 5.27], [11.17, 3.19, 9.68], [0.31, 7.91, 7.65], [2.95, 1.41, 6.23], [2.16, 7.24, 5.08], [6.39, 2.63, 4.06], [0.58, 2.09, 4.74], [7.08, 4.35, 5.55], [6.76, 1.4, 10.77], [7.47, 5.33, 1.66], [2.91, 7.92, 2.18], [0.41, 8.53, 3.04], [1.13, 6.21, 2.41], [0.14, 4.28, 3.44], [4.26, 8.51, 0.16], [7.42, 10.94, 5.05], [4.39, 1.62, 8.51], [5.58, 9.57, 3.28], [6.43, 9.92, 0.21], [1.96, 2.68, 8.19], [1.93, 3.94, 1.42], [9.15, 10.16, 0.11], [6.63, 0.23, 2.45], [9.34, 2.6, 4.22], [10.84, 10.7, 4.42], [2.04, 2.17, 10.79], [5.23, 9.21, 9.19], [6.71, 3.69, 8.06], [10.92, 2.23, 2.16], [9.01, 1.91, 8.94], [10.76, 8.85, 9.93], [9.75, 6.56, 3.42], [1.85, 10.32, 2.05], [1.73, 9.11, 9.48], [7.94, 2.0, 6.53], [4.46, 8.02, 5.68], [10.74, 4.81, 0.92], [9.21, 4.25, 7.05], [1.27, 10.37, 7.09], [4.6, 11.05, 5.65], [2.25, 1.53, 2.17], [9.06, 8.85, 3.49], [3.59, 5.99, 0.31], [5.32, 6.89, 2.03], [6.7, 8.83, 7.04], [2.57, 0.06, 4.4], [10.2, 0.75, 6.92], [4.66, 4.43, 9.6], [9.32, 9.22, 7.01], [8.19, 8.79, 9.3], [9.39, 6.6, 7.03], [0.99, 8.51, 0.39], [8.79, 4.14, 10.36]], "Si": [[2.76, 0.13, 2.74], [0.68, 4.77, 1.93], [7.96, 9.48, 7.86], [5.3, 4.5, 8.06], [1.56, 8.74, 1.88], [3.46, 5.5, 10.08], [1.47, 3.2, 9.65], [10.25, 7.95, 6.81], [6.5, 6.07, 2.73], [9.66, 2.81, 10.1], [4.03, 7.3, 1.18], [8.78, 1.06, 7.6], [9.25, 8.82, 10.55], [1.48, 9.0, 7.88], [5.04, 9.7, 10.72], [10.56, 9.2, 3.99], [7.75, 3.61, 6.82], [10.85, 2.77, 3.73], [3.41, 2.37, 7.5], [2.63, 2.57, 0.99]], "Zr": [[7.8, 1.26, 4.0], [5.95, 9.64, 5.21], [4.81, 7.78, 7.89], [0.4, 6.41, 4.27], [7.68, 0.09, 0.61], [4.87, 1.64, 10.45], [0.49, 0.45, 5.84], [8.99, 5.53, 0.45]]}}, "density": {"method": "The volume that VASP's r²SCAN+rVV10 gave after the learned potential's quench.", "known_error": "It was 4% from the measured density (root mean square) in 45 oxide glasses and dense films.", "g_per_cm3": 2.83}, "thermal_conductivity": {"method": "Calculated by the harmonic theory of Allen and Feldman, in r²SCAN+rVV10 without spin, by our plane-wave PAW DFT code. That relaxed the cell's atoms again at its volume, to 0.003 eV/Å, and found its force constants by perturbation theory, at 500 eV and Γ. They were interpolated to 4×4×4 wavevectors, with the long-ranged forces of the Born charges. A mode's diffusivity sums its couplings to the others by the heat flux, and we gave that sum's delta function a Gaussian's standard deviation of 1.4 meV, which is four spacings of the lower half of the modes. The modes have Bose–Einstein statistics, and the structure is frozen at every temperature. Anharmonicity, the long free paths of sound waves, any electrons' heat and a film's interfaces are left out.", "known_error": "It usually reads low, and it failed its check on films. For about 55 bulk oxide glasses at room temperature, it gave a median 0.8 of the measured value, and 0.65 to 1.1 for eight in ten. About a quarter of those were measured as diffusivities, which we multiplied by our own heat capacities. For 19 oxide and nitride films the median was 0.8 too, but that range was 0.5 to 1.6, and it predicted the changes between one laboratory's films no better than assuming none. In–Zn and In–Ga–Zn oxides read 0.45 to 0.75, and no oxide of Hf or Zr could be checked. Other temperatures are nearly unchecked, and the cold values can be much lower still, as Si₃N₄'s was at 100 K.", "at_300_k_w_per_m_k": 0.697, "along_x_y_and_z_at_300_k_w_per_m_k": [0.66, 0.741, 0.691], "by_temperature_w_per_m_k": {"100 K": 0.374, "150 K": 0.502, "200 K": 0.588, "250 K": 0.651, "300 K": 0.697, "400 K": 0.762, "500 K": 0.804, "600 K": 0.832}}, "dielectric_response": {"method": "Perturbation theory in r²SCAN+rVV10 by our DFT code, on a shifted 2×2×2 mesh, with the ions' part from the harmonic modes at Γ. One soft mode can dominate that part in a cell.", "known_error": "These weren't themselves checked against measurements. In 356 oxide cells both constants were a median 2% above those of a method in VASP, whose static constant erred by about 25% against measured oxides. That one was 1.6 to 1.8 times too high for five of nine films with much La or Zr, and only 0.4 to 0.6 of the four highest measured constants, those of Nb₂O₅, SrTa₂O₆, LaLuO₃ and a bismuth borate.", "electronic_dielectric_constant": 2.6, "static_dielectric_constant": 5.99, "mean_born_charges_e": {"B": 2.29, "O": -1.8, "Si": 3.45, "Zr": 4.38}}, "run_times": ["r²SCAN+rVV10 relaxation, perturbation theory with a field and Allen–Feldman sums in our DFT code (104 atoms): 505 s on 16 vCPUs (AMD EPYC)."]}